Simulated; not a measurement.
{"formula": "Zr2Ti3Co2", "space_group": "C2/m", "property": "relaxed structure and formation energy", "method": {"name": "r²SCAN", "program": "dft", "known_error": "On alloys and other crystals with few anions or none in our tests, it missed measured formation enthalpies by 0.05 eV per atom and volumes by 1.5% on average. Its competing phases and elements may have used any of our builds. Put on one zero, their energies agreed within 0.13 meV per atom in nine of ten, but about one magnetic run in fifty ended in another state."}, "notes": ["DFT took every step of the relaxation. No distortion of lower symmetry was looked for, except any that an order of spins or orbitals brings, so the crystal may be unstable against one.", "The hull is built from a list of measured and predicted phases of these elements, in the same method. Most of those were relaxed by a learned potential and then loosely by DFT, which in a few left the potential's cell as it was.", "In our tests the cohesive energies of 22 transition metals missed by 0.4 eV per atom on average, and a compound carries its elements' errors in proportion.", "The states at the Fermi level are averaged over about 0.1 eV.", "A label such as Ti1 counts that element's sites, in the structure's order.", "The formation energy is relative to ω-Zr (lower in r²SCAN than its usual form), ω-Ti (lower in r²SCAN than its usual form) and ferromagnetic fcc Co (lower in r²SCAN than its usual form).", "Our list of phases has no other structure of this formula, so none was compared.", "r²SCAN puts the magnetic metals Cr, Fe and Co too low in energy beside many of their compounds, so one that has been made can seem unstable, most of all where that element is among its competing phases. In our tests, the formation energies of CoSb, Co₂P, Zr₂Co, HfCo₂, FeGe, FeSi and Cr₃Si lay about 0.1 to 0.2 eV per atom above measured ones, but those of Pt's alloys with Cr or Fe (CrPt₃, FePt, FePt₃ and Fe₃Pt) lay about as far below."], "caution": "Some of these results are doubtful; see the notes after them.", "values": {"formation_energy_eV_per_atom": -0.127, "energy_above_hull_meV_per_atom": 106, "cohesive_energy_eV_per_atom": 5.11, "band_gap_eV": 0.0, "states_at_fermi_level_per_eV_per_atom": 1.01, "unenhanced_sommerfeld_coefficient_mJ_per_K2_per_mol_of_atoms": 2.37, "density_g_per_cm3": 6.31, "volume_Å3_per_atom": 16.68, "magnetic_order": "none", "dimensions_of_bonding": 3, "is_polar": false, "nearest_neighbours_Å": {"Ti–Co": 2.35, "Zr–Co": 2.86}, "neighbours": {"Zr": "4 Co (1 at 2.86, 1 at 2.91 and 2 at 2.96 Å), 8 Ti at 2.94 to 3.46 Å and 3 Zr (2 at 3.24 and 1 at 3.60 Å)", "Ti1": "4 Co at 2.42 Å, 2 Ti at 2.67 Å and 6 Zr (4 at 3.13 and 2 at 3.26 Å)", "Ti2": "3 Co (1 at 2.35 and 2 at 2.53 Å), 4 Ti (1 at 2.67, 2 at 2.96 and 1 at 3.04 Å) and 5 Zr (2 at 2.94, 2 at 3.13 and 1 at 3.46 Å)", "Co": "5 Ti (1 at 2.35, 2 at 2.42 and 2 at 2.53 Å), 4 Zr (1 at 2.86, 1 at 2.91 and 2 at 2.96 Å) and 1 Co at 2.96 Å"}, "lowest_mixture_of_other_formulas": [{"formula": "TiCo", "space_group": "Pm-3m", "share_of_atoms": 0.571, "formation_energy_eV_per_atom": -0.408, "structure_is_from": "the Materials Project"}, {"formula": "Zr", "share_of_atoms": 0.286}, {"formula": "Ti", "share_of_atoms": 0.143}], "energy_above_that_mixture_meV_per_atom": 106, "lower_form_from_a_second_start": {"space_group": "C2/m", "cell": {"a": 10.635, "b": 3.138, "c": 7.669, "beta": 113.61}, "sites": [["Zr", "4i", 0.3505, 0, 0.1979], ["Ti", "2a", 0, 0, 0], ["Ti", "4i", 0.1193, 0, 0.4334], ["Co", "4i", 0.3405, 0, 0.7683]]}}, "structure": {"cell": {"a": 10.333, "b": 3.827, "c": 6.74, "beta": 118.8}, "sites": [["Zr", "4i", 0.3576, 0, 0.2086], ["Ti", "2a", 0, 0, 0], ["Ti", "4i", 0.129, 0, 0.4515], ["Co", "4i", 0.3587, 0, 0.7849]], "relaxed_in": "r²SCAN", "before_relaxation": {"source": "a calculated one from the Alexandria database", "space_group": "C2/m", "cell": {"a": 10.379, "b": 3.748, "c": 6.92, "beta": 118.77}, "sites": [["Zr", "4i", 0.3561, 0, 0.2053], ["Ti", "2a", 0, 0, 0], ["Ti", "4i", 0.1264, 0, 0.4514], ["Co", "4i", 0.3566, 0, 0.7816]]}}, "notes_on_the_results": {"notes": ["Started from a learned potential's guess instead, DFT relaxes the crystal into another form, with space group C2/m and 16.75 Å³ per atom, which is 46 meV per atom lower, and which the energy above the hull doesn't count.", "Neighbours in that form: Zr has 4 Co (2 at 2.66, 1 at 3.19 and 1 at 3.25 Å, the nearest two 72° apart), 7 Ti at 3.04 to 3.42 Å and 4 Zr (2 at 3.14 and 2 at 3.32 Å). Ti1 has 4 Co at 2.47 Å, 6 Zr (4 at 3.04 and 2 at 3.42 Å) and 4 Ti (2 at 3.05 and 2 at 3.14 Å). Ti2 has 3 Co (2 at 2.36 and 1 at 2.70 Å, the nearest two 83° apart), 6 Ti at 2.99 to 3.14 Å and 4 Zr (2 at 3.12 and 2 at 3.14 Å). Co has 5 Ti (2 at 2.36, 2 at 2.47 and 1 at 2.70 Å), 4 Zr (2 at 2.66, 1 at 3.19 and 1 at 3.25 Å) and 2 Co at 3.14 Å.", "The other values and the later notes are of the crystal, and not of that form.", "No lower state came from starting with parallel or opposed spins."]}, "run_times": {"relaxation_and_ground_state": ["The learned potential PET-OMat, first guess at the structure, which DFT may not use (7 atoms): 13 s on 4 vCPUs (AMD EPYC).", "r²SCAN single point, 17 runs (7 atoms): from 12 s (288 k-points, light settings) to 50 s (288 k-points, spin-polarised, light settings) on 4 vCPUs (AMD EPYC), summing to 6.9 min.", "r²SCAN single point, 9 runs: from 13 s (7 atoms, 800 k-points) to 28 s (14 atoms, 144 k-points, spin-polarised, light settings) on 16 vCPUs (AMD EPYC), summing to 3.2 min.", "r²SCAN relaxation, 2 runs (7 atoms): 18 s (360 k-points, 7 steps) and 19 s (400 k-points, 6 steps) on 16 vCPUs (AMD EPYC).", "r²SCAN relaxation (7 atoms, 120 k-points, 6 steps): 19 s on 4 vCPUs (AMD EPYC).", "r²SCAN single point with band energies (7 atoms, 400 k-points, bands at 539 k-points): 11 s on 16 vCPUs (AMD EPYC).", "Together these used 94 vCPU-minutes."]}}